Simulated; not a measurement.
{"formula": "CoRuRh2", "space_group": "P4/mmm", "property": "plasma frequency and Fermi velocity", "method": {"name": "r²SCAN", "program": "The DFT code and BoltzTraP2 26.3.1", "known_error": "In our tests on 28 metals, its plasma frequencies missed the measured ones by 13% in the median and were mostly too high, most of all in the magnets Fe and FeSn, at 1.7 and 2.6 times the measured."}, "notes": ["BoltzTraP2 interpolated the bands from 845 irreducible k-points. The sums over the Fermi surface are at 300 K, without spin–orbit coupling. The plasma frequency is Drude's, unscreened. All electrons are taken to have one mean free path λ, which isn't calculated. Correlations that make electrons heavier are left out.", "These are the figures of the magnetic order that is given, and can change much with that order.", "The remaining notes are on the crystal's structure and ground state.", "r²SCAN puts the magnetic metals Cr, Fe and Co too low in energy beside many of their compounds, so one that has been made can seem unstable, most of all where that element is among its competing phases.", "r²SCAN can give a metal moments that are too large, or that the real one lacks, and can choose the wrong order."], "structure": {"cell": {"a": 2.676, "c": 7.341}, "sites": [["Co", "1a", 0, 0, 0], ["Ru", "1b", 0, 0, 0.5], ["Rh", "2h", 0.5, 0.5, 0.244]], "relaxed_in": "r²SCAN", "starting_structure": "a calculated one from the Alexandria database"}, "values": {"plasma_frequency_eV": 6.8, "rms_fermi_velocity_1e5_m_per_s": 5.14, "resistivity_times_mean_free_path_1e-16_ohm_m2": 5.86, "lowest_plasma_frequency_eV": 5.76, "highest_plasma_frequency_eV": 7.26, "resistivity_times_mean_free_path_along_best_axis_1e-16_ohm_m2": 5.19, "resistivity_times_mean_free_path_along_worst_axis_1e-16_ohm_m2": 7.92, "spin_polarisation_of_current_percent": -6}, "ground_state": {"method": "r²SCAN", "program": "dft", "energy_above_hull_meV_per_atom": 67, "magnetic_order": "ferromagnetic"}, "notes_on_the_results": {"notes": ["The plasma frequency is 7.26 eV in the ab plane and 5.76 along c, with a root mean square of 6.80.", "The resistivity times λ is 5.19 × 10⁻¹⁶ Ω m² in the ab plane and 7.92 along c, with a harmonic mean of 5.86.", "The mean plasma frequency is 4.65 eV for the majority spin and 4.96 eV for the minority spin, which add in squares. In these sums the two spins have 0.29 and 0.59 states per eV and atom, with root-mean-square velocities of 6.15 and 4.57 × 10⁵ m/s. With one relaxation time, the current's spin polarisation is 6%, in favour of the minority spin."]}, "run_times": {"this_property": ["r²SCAN single point with band energies (4 atoms, 3,888 k-points, bands at 140 k-points, spin-polarised): 50 s on 4 vCPUs (Intel Xeon).", "r²SCAN single point with band energies, 4 runs (4 atoms, 3,888 k-points, spin-polarised): from 9 s (bands at 320 k-points) to 35 s (bands at 845 k-points) on 16 vCPUs, summing to 78 s.", "BoltzTraP2, band interpolation and Boltzmann transport, 3 runs (4 atoms, 18 bands): from 19 s (140 irreducible k-points) to 31 s (845 irreducible k-points) on 4 vCPUs (AMD EPYC), summing to 72 s.", "Together these used 29 vCPU-minutes."]}}